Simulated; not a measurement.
{"formula": "BaMg2Se3", "space_group": "Immm", "property": "band gap under pressure", "method": {"name": "r²SCAN+rVV10, from cells of slightly less and more volume with the shape and atoms relaxed, at 0 K", "program": "dft", "known_error": "In our tests of r²SCAN on nine mostly stiff crystals without moments, the gap's dE/d ln V was on average 1.0 eV from the measured one and its dE/dP 7 meV per GPa, though a soft crystal's error per GPa can be many times that."}, "notes": ["The remaining notes are on the crystal's structure and ground state.", "The gap in r²SCAN+rVV10 is typically 20 to 30% too narrow, by our tests."], "structure": {"cell": {"a": 4.222, "b": 5.46, "c": 13.593}, "sites": [["Ba", "2a", 0, 0, 0], ["Mg", "4i", 0, 0, 0.31], ["Se", "2c", 0.5, 0.5, 0], ["Se", "4j", 0.5, 0, 0.1963]], "relaxed_in": "r²SCAN+rVV10", "starting_structure": "a calculated one from the Alexandria database"}, "values": {"gap_slope_with_pressure_meV_per_GPa": -45.0, "gap_slope_with_log_volume_eV": 2.26, "least_direct_gap_slope_with_log_volume_eV": 2.17, "hydrostatic_bulk_modulus_GPa": 50.2}, "ground_state": {"method": "r²SCAN+rVV10", "program": "dft", "energy_above_hull_meV_per_atom": 34, "band_gap_eV": 1.97, "magnetic_order": "none"}, "notes_on_the_results": {"notes": ["With 2% less and more volume (steps of 0.02 in ln V), and the shape and atoms relaxed, the pressure changes by +1.05 and −0.96 GPa, which is a bulk modulus of 50.2 GPa. Each 1% of volume changes a by 0.44%, b by 0.32% and c by 0.24%.", "The r²SCAN+rVV10 gap changes by −46 meV when squeezed and by +44 meV when stretched, so dE/d ln V is 2.26 eV and dE/dP is −45.0 meV per GPa.", "The least direct gap changes by −45 meV when squeezed and by +42 meV when stretched, so its dE/d ln V is 2.17 eV and its dE/dP is −43.2 meV per GPa."]}, "run_times": {"this_property": ["r²SCAN+rVV10 relaxation in a fixed cell, 6 runs (6 atoms, 240 k-points): from 6 s (2 steps) to 8 s (3 steps) on 16 vCPUs (AMD EPYC), summing to 43 s.", "r²SCAN+rVV10 single point with band energies, 3 runs (6 atoms, 72 k-points, bands at 43 k-points): 13 to 14 s each on 4 vCPUs (AMD EPYC), summing to 41 s.", "Together these used 14 vCPU-minutes."]}}